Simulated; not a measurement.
{"property": "core-level binding energies and their shifts (XPS)", "surface": "α-cristobalite SiO₂(101) with 4.9 single silanols per nm²", "species": "What this step leaves on the surface.", "step": "Next cycle's ligand exchange, on α-cristobalite SiO₂(101) with 4.9 single silanols per nm²: first HfCl₄ binds at O–H and loses Cl as HCl; then H₂O replaces the grafted group's Cl with OH, releasing HCl (three times); and in this step InMe₃ binds at the grafted group's O–H and loses Me as CH₄", "equation": "Hf–O–H* + InMe₃ → Hf–O–InMe₂* + CH₄", "notation": "A star marks what is bound to the surface. The atoms before a grafted atom count the surface's hydrogens that its ligands have taken, and it may be bonded to more. Me is methyl.", "molecules": ["HfCl₄, hafnium tetrachloride", "H₂O, water", "InMe₃, trimethylindium (TMIn)", "CH₄, methane"], "series": ["Core levels after a step on α-cristobalite SiO₂(101) with 4.9 single silanols per nm²: first HfCl₄ binds at O–H and loses Cl as HCl; then H₂O replaces the grafted group's Cl with OH, releasing HCl (three times); and in this step MMe₃ binds at the grafted group's O–H and loses Me as CH₄, changing the central atom M", "Core levels after a step on α-cristobalite SiO₂(101) with 4.9 single silanols per nm², at a grafted M–OH: InMe₃ binds at O–H and loses Me as CH₄, changing the hydroxide or amide that is grafted beneath"], "slab": "The slab was cut from the bulk crystal, with two sheets of tetrahedra. Its lowest layers are held at the bulk's places, and their cut bonds are capped with H. Its top was annealed with the learned potential PET-MAD-S 1.6, and r²SCAN+rVV10 then chose among several forms. Here its cell has 67 O, 32 Si, 23 H, Hf, In and 2 C in all, on 1.63 nm², which makes 0.61 of the added species per nm².", "definition": "A binding energy is the energy that takes one electron out of that atom's core shell, with the other electrons relaxed and the nuclei held, as in the main line of an X-ray photoelectron spectrum (XPS). It counts from the clean face's vacuum level, with the substrate's own lines held where they are on the clean face, as spectra are aligned in practice. A measured spectrum counts from the sample's Fermi level, and so lies several eV lower, so it's the distances between the lines here, the substrate's included, that compare with one. A shift is this line less the other, so that a positive one is a higher binding energy. Its initial-state part is the change in the depth of the shell's Kohn–Sham level without a hole, and its final-state part is the rest, which is negative where the hole is better screened. Satellites, multiplets and vibrations are left out.", "method": "Plane-wave PAW DFT in VASP 6.6.1, in r²SCAN, HSE06 and PBEsol, all on that one structure, with a cutoff of 450 eV, real-space projectors, Gaussian smearing of 0.05 eV, the Γ point, and the Coulomb kernel cut off across the vacuum. The PAW files are O, Si_GW, H, Hf_sv_GW, In_d and C. Each energy is the difference of two self-consistent total energies, with and without the hole (ΔSCF). The hole is spherical and has no spin, and the rest of the core is frozen. The runs have no spin. The electron leaves the slab. Our own classical correction turns the thin slab, with a hole in every cell, into a thick solid with one hole. It treats the hole as a charge in a layered dielectric (after Komsa and Pasquarello, Phys. Rev. Lett. 110, 095505, 2013), whose permittivity is the slab's own answer to a field in r²SCAN. With a hole the bands' fillings are held, with few or no empty bands, so VASP's warnings of too few bands and of their order are expected. The energy is minimised until a step gains under 3 meV, or for at most 16 steps (twice, if those still gain over 30), in PBEsol from the ground state's orbitals, and then in each other functional from the last one's. That aims at the state which grows out of the ground state, though where the hole pulls an empty level down, electrons can drift into it. Charges are Bader's, from critic2, and count the hole's own. They're only a rough guide to a shift, since a hole makes its atom's basin swell, and the border between two atoms of one element moves easily. So a species' gain of Bader electrons overstates what the hole draws from the slab, most of all where its atom is bonded to the surface. A bond here is a distance within about 0.4 Å of the sum of two covalent radii.", "scale": "The calculation gives only differences, so each functional is made to match one measured line of each element, which no shift depends on: Hf 4f7/2 at 14.2 eV from the Fermi level in hafnium (as given by the X-Ray Data Booklet), with HSE06 made to match r²SCAN on HfCl4 gas instead; In 3d5/2 at 443.9 eV from the Fermi level in indium (as given by the X-Ray Data Booklet), with HSE06 made to match r²SCAN on InMe3 gas instead; O 1s at 539.9 eV in H2O gas (as given by Ozaki et al., 2016); C 1s at 290.84 eV in CH4 gas (as given by Wang and Chong, 2025); Si 2p3/2 at 107.1 eV in SiH4 gas (our estimate from the 107.3 eV that Ozaki et al., 2016 give for Si 2p, which we take for the doublet's centre). ", "known_errors": "Our lab check was on OH, water and small molecules on oxides, half of them on TiO₂. r²SCAN missed 14 measured shifts between two lines of one element in one sample by 0.30 eV on average, or 11% of their mean size (HSE06 by 0.31 eV and PBEsol by 0.29 eV), and by 1.1 at most, and had the right sign in 14 of the 14 of 0.2 eV or more. It missed 4 distances between lines of unlike elements by 0.34 eV on average, or 0.16% (HSE06 by 0.26 eV and PBEsol by 0.53 eV), and by 0.5 at most. That met our own marks. It had no case like this one, with such a species on this sort of substrate, so these values' errors may be larger. A transition metal's own line in a compound is less sure: r²SCAN missed 6 measured shifts of Ti, Cr, Fe and Co between gases by 0.45 eV on average, or 18% (HSE06 by 0.30 eV). The scale of Hf and In is set in a metallic crystal, and carries over to other materials less well. On such scales r²SCAN's binding energies of gases were off from measurements by -0.1 to +0.1 eV for Sn, -1.2 to -0.3 eV for Ti, -1.1 to -0.3 eV for Cr, +0.3 to +0.4 eV for Fe and +0.2 to +0.9 eV for Co (at most 0.3%), and no other element was tested. A distance between such a line and another element's has that error too, and shifts between like compounds should be surer. On the molecules by which we chose the PAW files, r²SCAN's shifts differed on average from those of all-electron PySCF, whose whole core relaxes, by 0.04 eV for Hf (2%; 3 molecules; 0.25 eV in the final-state part alone), 0.04 eV for In (2%; 3 molecules; 0.08 eV in the final-state part alone), 0.03 eV for O (2%; 8 molecules; 0.05 eV in the final-state part alone), 0.05 eV for C (1%; 10 molecules; 0.03 eV in the final-state part alone) and 0.18 eV for Si (7%; 6 molecules; 0.11 eV in the final-state part alone). In tests on a few insulators and semiconductors, a line moved by 0.03 eV on average and 0.16 at most with the holes twice as far apart, at the same coverage (21 holes, in PBEsol); by 0.03 eV on average and 0.10 at most with a thicker slab (9 holes, in PBEsol); by 0.01 eV on average and 0.08 at most with a finer k-mesh (15 holes, in PBEsol); by 0.03 eV on average and 0.13 at most with a cutoff of 600 eV and exact projectors (9 holes, in r²SCAN). Between our thin slabs of one compound, the distance of the substrate's own lines from each other varies by up to about 0.4 eV (0.7 in SrTiO₃). No shift of a surface species from a free molecule was checked against measurements, and such a one also has the error of the face's vacuum level. The lines are for this coverage, and include the field of the species in the other cells. In three PBEsol tests outside metals, a quarter of the coverage moved a line by 0.14 to 0.37 eV, or 14 to 27% of the species' change to the vacuum level. A line also depends on its structure: bonds 0.02 Å shorter moved one molecule's Hf 4f by 0.22 eV.", "substrate": {"about": "Its own lines are of a hole on one atom near the clean slab's middle, which is only 4 Å under its outermost atoms, moved by their initial-state shifts to the mean of that element's atoms there.", "binding_energy_eV": {"Si 2p3/2": {"r²SCAN": 108.64, "HSE06": 108.69, "PBEsol": 108.4}, "O 1s": {"r²SCAN": 537.97, "HSE06": 537.95, "PBEsol": 537.94}}, "electronic_permittivity_in_the_slab's_middle_in_r²SCAN": 2.2, "change_of_the_vacuum_level_from_the_clean_face's_in_r²SCAN_eV": -0.75}, "lines": [{"line": "Hf 4f7/2", "atom": "Hf1", "which_is": "Hf in C2H9HfInO3, bonded to 3 O, and to 2 O of the surface", "atoms_like_it_with_itself": 1, "bond_lengths_ang": {"O": [2.01, 2.07, 2.09], "surface O": [1.95, 1.99]}, "height_over_the_clean_face's_outermost_heavy_atom_ang": 1.0, "binding_energy_eV": {"r²SCAN": 22.55, "HSE06": 22.57, "PBEsol": 22.17}, "shifts": [{"from": "free HfCl4's Hf bonded to 4 Cl", "eV": {"r²SCAN": -1.72, "HSE06": -1.7, "PBEsol": -1.72}, "initial-state_part_in_r²SCAN_eV": -1.41, "final-state_part_in_r²SCAN_eV": -0.31}], "in_r²SCAN": {"bader_charge_without_and_with_the_hole_e": [2.65, 2.83], "species'_gain_of_bader_electrons_with_the_hole": 0.41, "correction_for_the_hole's_images_already_included_eV": 2.17}}, {"line": "In 3d5/2", "atom": "In2", "which_is": "In in C2H9HfInO3, bonded to 2 C and 2 O", "atoms_like_it_with_itself": 1, "bond_lengths_ang": {"C": [2.14, 2.14], "O": [2.17, 2.24]}, "height_over_the_clean_face's_outermost_heavy_atom_ang": 2.9, "binding_energy_eV": {"r²SCAN": 450.7, "HSE06": 450.73, "PBEsol": 450.62}, "shifts": [{"from": "free InMe3's In bonded to 3 C", "eV": {"r²SCAN": 0.21, "HSE06": 0.24, "PBEsol": 0.12}, "initial-state_part_in_r²SCAN_eV": 0.75, "final-state_part_in_r²SCAN_eV": -0.54}], "in_r²SCAN": {"bader_charge_without_and_with_the_hole_e": [1.4, 1.81], "species'_gain_of_bader_electrons_with_the_hole": 0.11, "correction_for_the_hole's_images_already_included_eV": 2.35}}, {"line": "O 1s", "atom": "O3", "which_is": "O in C2H9HfInO3, bonded to H, Hf and In", "atoms_like_it_with_itself": 1, "bond_lengths_ang": {"H": [0.98], "Hf": [2.07], "In": [2.17]}, "hydrogen_bonds": ["donated to O, 1.76 Å from the H"], "height_over_the_clean_face's_outermost_heavy_atom_ang": 1.2, "binding_energy_eV": {"r²SCAN": 537.07, "HSE06": 537.07, "PBEsol": 537.07}, "shifts": [{"from": "the substrate's own line", "eV": {"r²SCAN": -0.9, "HSE06": -0.88, "PBEsol": -0.87}, "initial-state_part_in_r²SCAN_eV": -0.52, "final-state_part_in_r²SCAN_eV": -0.38}, {"from": "free H2O's O bonded to 2 H", "eV": {"r²SCAN": -2.82, "HSE06": -2.83, "PBEsol": -2.83}, "initial-state_part_in_r²SCAN_eV": 0.07, "final-state_part_in_r²SCAN_eV": -2.89}], "in_r²SCAN": {"bader_charge_without_and_with_the_hole_e": [-1.33, -0.85], "species'_gain_of_bader_electrons_with_the_hole": 0.16, "correction_for_the_hole's_images_already_included_eV": 2.22}}, {"line": "O 1s", "atom": "O4", "which_is": "O in C2H9HfInO3, bonded to H, Hf and In", "atoms_like_it_with_itself": 1, "bond_lengths_ang": {"H": [0.96], "Hf": [2.09], "In": [2.24]}, "height_over_the_clean_face's_outermost_heavy_atom_ang": 2.9, "binding_energy_eV": {"r²SCAN": 537.91, "HSE06": 537.91, "PBEsol": 537.88}, "shifts": [{"from": "the substrate's own line", "eV": {"r²SCAN": -0.06, "HSE06": -0.04, "PBEsol": -0.06}, "initial-state_part_in_r²SCAN_eV": 0.0, "final-state_part_in_r²SCAN_eV": -0.06}, {"from": "free H2O's O bonded to 2 H", "eV": {"r²SCAN": -1.99, "HSE06": -1.99, "PBEsol": -2.02}, "initial-state_part_in_r²SCAN_eV": 0.58, "final-state_part_in_r²SCAN_eV": -2.57}], "in_r²SCAN": {"bader_charge_without_and_with_the_hole_e": [-1.28, -0.81], "species'_gain_of_bader_electrons_with_the_hole": 0.18, "correction_for_the_hole's_images_already_included_eV": 2.32}}, {"line": "C 1s", "atom": "C5", "which_is": "C in C2H9HfInO3, bonded to 3 H and In", "atoms_like_it_with_itself": 2, "bond_lengths_ang": {"H": [1.09, 1.09, 1.09], "In": [2.14]}, "height_over_the_clean_face's_outermost_heavy_atom_ang": 2.1, "binding_energy_eV": {"r²SCAN": 289.49, "HSE06": 289.55, "PBEsol": 289.56}, "shifts": [{"from": "free InMe3's C bonded to 3 H and In", "eV": {"r²SCAN": 0.14, "HSE06": 0.16, "PBEsol": 0.08}, "initial-state_part_in_r²SCAN_eV": 0.79, "final-state_part_in_r²SCAN_eV": -0.65}], "in_r²SCAN": {"bader_charge_without_and_with_the_hole_e": [-0.34, -1.21], "species'_gain_of_bader_electrons_with_the_hole": 0.07, "range_of_the_like_atoms'_initial-state_shifts_from_this_one_eV": [0.0, 0.17], "correction_for_the_hole's_images_already_included_eV": 2.31}}, {"line": "O 1s", "atom": "O6", "which_is": "O in C2H9HfInO3, bonded to H and Hf", "atoms_like_it_with_itself": 1, "bond_lengths_ang": {"H": [0.96], "Hf": [2.01]}, "hydrogen_bonds": ["accepted from O, 1.69 Å from the H"], "height_over_the_clean_face's_outermost_heavy_atom_ang": 1.5, "binding_energy_eV": {"r²SCAN": 537.54, "HSE06": 537.53, "PBEsol": 537.56}, "shifts": [{"from": "the substrate's own line", "eV": {"r²SCAN": -0.43, "HSE06": -0.43, "PBEsol": -0.38}, "initial-state_part_in_r²SCAN_eV": -0.42, "final-state_part_in_r²SCAN_eV": -0.01}, {"from": "free H2O's O bonded to 2 H", "eV": {"r²SCAN": -2.36, "HSE06": -2.37, "PBEsol": -2.34}, "initial-state_part_in_r²SCAN_eV": 0.17, "final-state_part_in_r²SCAN_eV": -2.53}], "in_r²SCAN": {"bader_charge_without_and_with_the_hole_e": [-1.33, -0.78], "species'_gain_of_bader_electrons_with_the_hole": 0.18, "correction_for_the_hole's_images_already_included_eV": 2.21}}, {"line": "O 1s", "atom": "O7", "which_is": "surface O bonded to Si, and to Hf of the species", "atoms_like_it_with_itself": 1, "bond_lengths_ang": {"Si": [1.6], "species Hf": [1.99]}, "height_over_the_clean_face's_outermost_heavy_atom_ang": 0.1, "binding_energy_eV": {"r²SCAN": 536.74, "HSE06": 536.74, "PBEsol": 536.78}, "shifts": [{"from": "the substrate's own line", "eV": {"r²SCAN": -1.23, "HSE06": -1.21, "PBEsol": -1.16}, "initial-state_part_in_r²SCAN_eV": -0.74, "final-state_part_in_r²SCAN_eV": -0.49}], "in_r²SCAN": {"bader_charge_without_and_with_the_hole_e": [-1.47, -0.82], "correction_for_the_hole's_images_already_included_eV": 2.1}}, {"line": "O 1s", "atom": "O8", "which_is": "surface O bonded to Si, and to Hf of the species", "atoms_like_it_with_itself": 1, "bond_lengths_ang": {"Si": [1.61], "species Hf": [1.95]}, "height_over_the_clean_face's_outermost_heavy_atom_ang": -0.3, "binding_energy_eV": {"r²SCAN": 537.07, "HSE06": 537.07, "PBEsol": 537.09}, "shifts": [{"from": "the substrate's own line", "eV": {"r²SCAN": -0.9, "HSE06": -0.89, "PBEsol": -0.86}, "initial-state_part_in_r²SCAN_eV": -0.35, "final-state_part_in_r²SCAN_eV": -0.55}], "in_r²SCAN": {"bader_charge_without_and_with_the_hole_e": [-1.45, -0.82], "correction_for_the_hole's_images_already_included_eV": 2.09}}], "agreement_of_the_functionals": {"shifts_whose_sign_they_agree_on": 9, "shifts_whose_sign_they_disagree_on": 0, "other_shifts_within_0.1_eV_of_zero_in_one_or_more": 2, "their_mean_span": "0.05 eV, or 4% of the shifts' mean size"}, "clean_face's_top_atoms'_binding_energies_in_r²SCAN_eV": ["O bonded to H and Si, 0.3 Å deep: 538.52", "O bonded to 2 Si, 1.3 Å deep: 538.13", "O bonded to 2 Si, 1.9 Å deep: 538.04", "O bonded to 2 Si, 2.9 Å deep: 537.98"], "structure": {"about": "In Å, with z along the outward normal. The atoms with lines are numbered, and the rest of the species and the slab's nearest atoms follow.", "cell_ang": [[12.857, 0.0, 0.0], [-2.052, 12.692, 0.0], [0.0, 0.0, 24.0]], "atoms": ["Hf1 0.00 0.00 0.00", "In2 -0.69 -2.76 1.94", "O3 0.46 -2.00 0.26", "O4 -0.68 -0.52 1.91", "C5 -2.61 -3.21 1.11", "O6 -0.27 1.93 0.50", "O7 1.76 0.23 -0.89", "O8 -1.45 -0.17 -1.29", "H 1.12 -2.51 -0.25", "H 0.25 2.57 0.98", "H -1.21 0.09 2.42", "H -3.40 -3.07 1.84", "H -2.65 -4.24 0.74", "H -2.78 -2.53 0.27", "C 0.77 -3.28 3.41", "H 1.23 -4.23 3.16", "H 1.54 -2.50 3.41", "H 0.34 -3.35 4.41", "Si 2.09 0.90 -2.31", "Si -1.73 -0.78 -2.75", "H -1.37 2.85 -0.40", "O 2.27 -3.42 -1.21", "H 3.19 -3.25 -0.97", "O 0.76 1.75 -2.74", "O -1.22 0.31 -3.85", "O -0.89 -2.16 -2.91", "O 2.33 -0.22 -3.47", "O 3.36 1.91 -2.25", "O -2.02 3.40 -0.90", "O -3.27 -1.19 -3.01", "O -3.65 -6.26 -0.96", "Si 2.01 -3.97 -2.74", "O -2.07 -4.50 -2.28", "O 0.46 -4.34 -2.93", "Si -0.42 1.72 -3.84", "H -3.31 -7.15 -0.85", "Si -3.33 -5.51 -2.38"]}, "run_times": ["the ground state of a slab in VASP, in PBEsol and then r²SCAN and then HSE06, with its answer to a field (126 atoms): 1,451 s on 16 vCPUs (AMD EPYC).", "a core hole of a slab in VASP, in PBEsol and then r²SCAN and then HSE06, 8 runs (126 atoms): 543 to 1,111 s each on 16 vCPUs (AMD EPYC, Intel Xeon)."]}